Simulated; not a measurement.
{"formula": "Cs2H6TeO6Cl2", "space_group": "P2_1/c", "property": "Seebeck coefficient against doping and temperature", "of": {"carriers": "holes"}, "method": {"name": "Boltzmann equation at a constant relaxation time, on r²SCAN's bands with spin–orbit coupling", "program": "The DFT code and BoltzTraP2 26.3.1", "known_error": "In our only tests with gaps over 1 eV in r²SCAN, on three oxides and TiCoSb, whose gaps reach 2.2 eV, it fell short of all 14 measured coefficients, typically by a third. Our checks add no k-points between the lines that a note describes, so a value can occasionally be off by several times what they show, above all where many bands cross near an edge, as in a supercell."}, "notes": ["Each mass is that of one parabolic band with as many holes and the same conductivity or Seebeck coefficient.", "The values without an axis are for grains of all orientations side by side. In so low a symmetry the axes are the conductivity's principal ones, which are found anew at each doping and temperature.", "While one sign of carrier conducts, the coefficient depends on how the relaxation time changes with energy, and not on its length. The second set of values has scattering in proportion to the density of states, which in doped crystals missed measurements by more, nearly always falling short, and sometimes had the wrong sign.", "Doping only moves the Fermi level in the static crystal's bands, which is crude at 10²¹ per cm³. Phonon drag and polarons are left out, and whether the crystal can be so doped or so heated isn't calculated.", "The remaining notes are on the crystal's structure and ground state.", "The gap in r²SCAN is typically 20 to 30% too narrow, by our tests."], "caution": "Some of these results are doubtful; see the notes after them.", "values": {"net_doping_per_cm3": [1e+18, 1e+19, 1e+20, 1e+21], "seebeck_coefficient_microvolt_per_K": {"300 K": [765, 567, 368, 168], "600 K": [814, 616, 417, 218], "900 K": [848, 649, 451, 252]}, "seebeck_coefficient_with_scattering_by_density_of_states_microvolt_per_K": {"300 K": [738, 539, 341, 144], "600 K": [798, 599, 401, 202], "900 K": [835, 637, 438, 240]}, "seebeck_coefficient_by_axis_microvolt_per_K": {"best conducting": {"300 K": [768, 570, 371, 167], "600 K": [803, 604, 406, 204], "900 K": [832, 634, 435, 235]}, "second": {"300 K": [755, 557, 359, 166], "600 K": [null, null, null, null], "900 K": [null, null, null, null]}, "third": {"300 K": [766, 568, 369, 174], "600 K": [837, 638, 440, 243], "900 K": [865, 666, 468, 270]}}, "conductivity_over_relaxation_time_1e18_per_ohm_m_s": {"300 K": [0.0017, 0.017, 0.16, 1.5], "600 K": [0.00086, 0.0086, 0.085, 0.78], "900 K": [0.00054, 0.0054, 0.054, 0.5]}, "conductivity_over_relaxation_time_by_axis_1e18_per_ohm_m_s": {"best conducting": {"300 K": [0.003, 0.03, 0.3, 2.7], "600 K": [0.0015, 0.015, 0.15, 1.3], "900 K": [0.00088, 0.0088, 0.087, 0.81]}, "second": {"300 K": [0.0011, 0.011, 0.1, 0.88], "600 K": [null, null, null, null], "900 K": [null, null, null, null]}, "third": {"300 K": [0.00093, 0.0093, 0.092, 0.79], "600 K": [0.00053, 0.0053, 0.053, 0.49], "900 K": [0.00037, 0.0037, 0.037, 0.35]}}, "fermi_level_below_the_valence_band_top_eV": {"300 K": [-0.19, -0.13, -0.07, 0.0], "600 K": [-0.42, -0.3, -0.18, -0.06], "900 K": [-0.68, -0.5, -0.32, -0.13]}, "conductivity_mass_in_electron_masses": {"300 K": [17, 17, 17, 19], "600 K": [33, 33, 33, 36], "900 K": [52, 52, 52, 56]}, "seebeck_mass_in_electron_masses": {"300 K": [8.2, 8.2, 8.1, 7.2], "600 K": [6.0, 6.0, 6.0, 5.6], "900 K": [5.2, 5.2, 5.2, 5.0]}, "highest_power_factor_over_relaxation_time_1e10_W_per_m_K2_s": {"300 K": 4.2, "600 K": 3.7, "900 K": 3.2}, "doping_at_that_power_factor_per_cm3": {"300 K": 7e+20, "600 K": 1e+21, "900 K": 1e+21}, "seebeck_coefficient_at_that_power_factor_microvolt_per_K": {"300 K": 195, "600 K": 218, "900 K": 252}, "gap_of_these_bands_eV": 4.28}, "structure": {"cell": {"a": 6.282, "b": 11.191, "c": 7.923, "beta": 107.83}, "sites": [["Cs", "4e", 0.2417, 0.1301, 0.5577], ["H", "4e", 0.1556, 0.6429, 0.3315], ["H", "4e", 0.2188, 0.6534, 0.6999], ["H", "4e", 0.3821, 0.0795, 0.0744], ["Te", "2a", 0, 0, 0], ["Cl", "4e", 0.3774, 0.6692, 0.1877], ["O", "4e", 0.0168, 0.6406, 0.3654], ["O", "4e", 0.1733, 0.5723, 0.7213], ["O", "4e", 0.2643, 0.0674, 0.9613]], "relaxed_in": "r²SCAN", "starting_structure": "a measured one from the Crystallography Open Database"}, "ground_state": {"method": "r²SCAN", "program": "dft", "energy_above_hull_meV_per_atom": 0, "magnetic_order": "none"}, "notes_on_the_results": {"notes": ["The holes are so heavy that they may hop rather than move in bands, which the calculation assumes.", "The bands have a gap of 4.28 eV, against a gap of 4.29 eV without spin–orbit coupling.", "Within 0.3 eV of their top, the valence bands have maxima at Γ (one valley), at Γ (one valley, 0.02 eV lower), at the zone-boundary point k = (0.5, 0, 0) (one valley, 0.08 eV lower), at the zone-boundary point k = (0.5, 0.5, 0) (one valley, 0.12 eV lower) and further off at other points. Here k is in the reciprocal axes of the conventional cell. Valleys with a barrier of under 15 meV between them count as one. Where two bands cross, the interpolation can make the crossing look like a valley.", "The sums count the calculated bands' states within 1.2 eV of the band edges, with BoltzTraP2's limit on the Fermi function's argument (fd._FD_XMAX) set to 60. For the second set, our script finds the mean squared velocity at each energy in bins of 0.005 meV, on up to eight randomly shifted k-meshes.", "BoltzTraP2 interpolated the bands from 168 k-points that symmetry leaves distinct, and misses further points near the edges by about 1 meV. The crystal's lattice planes lie up to 11.2 Å apart, so each k-point near a band edge was put on a line of 12 across the zone, at right angles to those planes. As a check, the sums were repeated with lines of half as many, and with a Fourier series that is smoother from one line to the next, each time with other random shifts. That changes the given tables of Seebeck coefficients and conductivities by 4% or less, with a coefficient's size taken as at least 86 μV/K and at most 500. Any that it changes by over 5%, or doesn't give, is null, as is an axis's coefficient wherever its conductivity is. So is any mass or power factor that rests on one, or itself changes by over 10%, or whose best doping isn't settled.", "The highest power factor is sought among the dopings of 10¹⁷ to 10²¹ per cm³ that give the coefficient the carriers' own sign, and leave the Fermi level within 0.5 eV of the gap. At 600 and 900 K it is still rising at one of those limits."]}, "run_times": {"this_property": ["r²SCAN+SOC single point with band energies, 2 runs (34 atoms, 20 k-points): 47 s (bands at 32 k-points) and 58 s (bands at 43 k-points) on 16 vCPUs (Intel Xeon).", "r²SCAN+SOC single point with band energies (34 atoms, 20 k-points, bands at 123 k-points): 3.6 min on 16 vCPUs (Intel Xeon).", "BoltzTraP2, band interpolation and Boltzmann transport, 3 runs (34 atoms, 20 bands): from 25 s to 29 s (both of those: 168 irreducible k-points) on 4 vCPUs (Intel Xeon), summing to 83 s.", "BoltzTraP2, band interpolation and search for valleys (34 atoms, 20 bands, 51 irreducible k-points): 1 s on 4 vCPUs (AMD EPYC).", "Together these used 91 vCPU-minutes."]}}